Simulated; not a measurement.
{"formula": "Zr3Pt12Al", "space_group": "P4/mmm", "property": "electric field gradients and quadrupole couplings", "method": {"name": "r²SCAN", "program": "dft", "known_error": "These runs use's own PAW data, which differ from the ground state's."}, "notes": ["The gradients are for atoms at rest. Vzz is the tensor's principal value of largest size. A coupling is the size of eQVzz/h, for the isotope's tabulated quadrupole moment Q (Stone, IAEA, INDC(NDS)-0833, 2021). A site's number counts its element's sites in the structure's order.", "Spin–orbit coupling is left out, which can move the gradients at and beside Pt. In our tests it moved some heavy elements' by next to nothing, and Bi's in Bi₂Se₃ by over half."], "caution": "Some of these results are doubtful; see the notes after them.", "structure": {"cell": {"a": 3.999, "c": 15.89}, "sites": [["Zr", "1a", 0, 0, 0], ["Zr", "2g", 0, 0, 0.2559], ["Pt", "1c", 0.5, 0.5, 0], ["Pt", "1d", 0.5, 0.5, 0.5], ["Pt", "2h", 0.5, 0.5, 0.2534], ["Pt", "4i", 0, 0.5, 0.1268], ["Pt", "4i", 0, 0.5, 0.3799], ["Al", "1b", 0, 0, 0.5]], "relaxed_in": "r²SCAN", "starting_structure": "a guess, made by putting other elements into a known structure and scaling its cell"}, "values": {"sites": {"Zr1": {"Vzz_1e21_V_per_m2": -0.24, "asymmetry": 0.0, "isotope": "91Zr", "quadrupole_coupling_size_MHz": 1.02, "highest_NQR_line_MHz": 0.305}, "Zr2": {"Vzz_1e21_V_per_m2": 0.4, "asymmetry": 0.0, "isotope": "91Zr", "quadrupole_coupling_size_MHz": 1.71, "highest_NQR_line_MHz": 0.514}, "Pt1": {"Vzz_1e21_V_per_m2": -10.5, "asymmetry": 0.0, "Vzz_axis": "along c"}, "Pt2": {"Vzz_1e21_V_per_m2": -10.9, "asymmetry": 0.0, "Vzz_axis": "along c"}, "Pt3": {"Vzz_1e21_V_per_m2": -8.77, "asymmetry": 0.0, "Vzz_axis": "along c"}, "Pt4": {"Vzz_1e21_V_per_m2": -8.8, "asymmetry": 0.12, "Vzz_axis": "at right angles to c"}, "Pt5": {"Vzz_1e21_V_per_m2": -10.5, "asymmetry": 0.08, "Vzz_axis": "at right angles to c"}, "Al": {"Vzz_1e21_V_per_m2": -0.11, "asymmetry": 0.0, "isotope": "27Al", "quadrupole_coupling_size_MHz": 0.384, "highest_NQR_line_MHz": 0.115}}}, "ground_state": {"method": "r²SCAN", "program": "dft", "energy_above_hull_meV_per_atom": 1, "magnetic_order": "none"}, "notes_on_the_results": {"notes": ["By Löwdin's projections in the DFT code, Pt1's d orbitals hold 8.98 electrons, and dxy + dx²−y² − (dxz + dyz)/2 − dz² is −0.01, with z along the axis of Vzz; Pt2's d orbitals hold 9.00 electrons, and dxy + dx²−y² − (dxz + dyz)/2 − dz² is +0.03, with z along the axis of Vzz; Pt5's d orbitals hold 8.99 electrons, and dxy + dx²−y² − (dxz + dyz)/2 − dz² is +0.02, with z along the axis of Vzz. These counts move charge from anions to cations, so they compare only between sites with like neighbours, and to about 0.03 electron. A positive imbalance makes Vzz more positive, but uneven p orbitals, which aren't counted, often outweigh it.", "The gradient at Pt1, Pt2, Pt3, Pt4 and Pt5 is what is left of large parts that cancel.", "At Zr1, Zr2 and Al, a coarser mesh of k-points may change the gradient by up to a quarter, or by 0.04 × 10²¹ V/m² where it is small.", "We haven't compared a gradient at Pt1, Pt2, Pt3, Pt4 and Pt5 with measurement, so the known error doesn't cover it."]}, "run_times": {"this_property": ["r²SCAN single point with electric field gradients (16 atoms, 726 k-points): 69 s on 4 vCPUs (Intel Xeon).", "r²SCAN single point with electric field gradients on a coarser k-mesh as a check (16 atoms, 324 k-points): 59 s on 4 vCPUs (Intel Xeon).", "r²SCAN single point (16 atoms, 864 k-points): 39 s on 16 vCPUs (Intel Xeon).", "Together these used 19 vCPU-minutes."]}}